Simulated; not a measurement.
{"formula": "KPbVBr6", "space_group": "P-31c", "property": "Bader charges", "method": {"name": "r²SCAN+U+rVV10 (U = 1 eV on V), with Bader's analysis of the density", "program": "our DFT code", "known_error": "In our tests on over 100 crystals, our DFT code's and VASP's mean charges of an element differed by 0.01 e in the median, and by about 0.3 e at most, in perchlorates, where our DFT code's match a calculation with all the electrons."}, "notes": ["A Bader charge is not an oxidation state: in a salt it's usually smaller, and in an alloy it also counts how the atoms share the space.", "Our own script averages the atoms' charges, and gives any maximum of the density on a bond between two like atoms of a non-metal or metalloid to those atoms.", "The values leave out spin–orbit coupling.", "The remaining notes are on the crystal's structure and ground state.", "In our tests on five chlorides and bromides, the gap in r²SCAN with a U was up to 1.5 eV too narrow.", "r²SCAN+U+rVV10 can choose the wrong magnetic order, or give one to a crystal that really has none."], "caution": "The crystal's structure or ground state is in some doubt; see the notes after the results.", "structure": {"cell": {"a": 7.341, "c": 12.962}, "sites": [["K", "2b", 0, 0, 0], ["Pb", "2c", "1/3", "2/3", 0.25], ["V", "2d", "2/3", "1/3", 0.25], ["Br", "12i", 0.0464, 0.3887, 0.6341]], "relaxed_in": "r²SCAN+U+rVV10 (U = 1 eV on V)", "starting_structure": "a calculated one from the Alexandria database"}, "values": {"mean_charges_e": {"K": 0.85, "Pb": 1.22, "V": 1.65, "Br": -0.62}, "mean_basin_volumes_Å3": {"K": 21.9, "Pb": 25.7, "V": 10.4, "Br": 39.8}}, "ground_state": {"method": "r²SCAN+U+rVV10", "program": "our DFT code", "energy_above_hull_meV_per_atom": 45, "magnetic_order": "ferromagnetic", "kind_of_order_is_decided_in_this_method": false}, "notes_on_the_results": {"notes": ["The remaining notes are on the crystal's structure and ground state.", "The magnetic order is undecided, since the lowest states are too close to rank with confidence. The spins lie 7.3 Å or more apart and hardly couple, so they would be paramagnetic at all but the lowest temperatures."]}, "run_times": {"this_property": ["Our DFT code, r²SCAN+U+rVV10 single point with Bader charges (18 atoms, 100 k-points, spin-polarised): 36 s on 16 vCPUs (Intel Xeon)."]}}